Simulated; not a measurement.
{"formula": "Ga2Te2BrCl", "space_group": "Cm", "property": "refractive index and optical absorption", "method": {"name": "r²SCAN+rVV10 by independent particles, moved to HSE06's gap, without excitons, local fields, phonons or spin–orbit coupling", "program": "dft", "known_error": "In our tests on 54 crystals with direct gaps over 1.2 eV, it missed the refractive index measured below the gap by 3% on average, while Abbe numbers were about a quarter too high, and absorption near the edge was often only half the measured."}, "notes": ["Local fields would lower the index and the absorption most for light polarised perpendicular to its chains. If p, d or f levels of Te form a band edge, spin–orbit coupling mixes them, which can brighten a weak or forbidden transition, though not one that parity forbids, and can shrink the spread between polarisations.", "The onsets share the error of HSE06's gap. In our tests on 150 semiconductors to which it gave 1 to 4 eV, HSE06 missed the measured gap by 0.3 eV on average, and was up to about 1 eV too narrow in ionic ones.", "Coordinates of k are in the reciprocal axes of the conventional cell.", "The remaining notes are on the crystal's structure and ground state.", "The gap in r²SCAN+rVV10 is typically 20 to 30% too narrow, by our tests.", "With spin–orbit coupling a gap in r²SCAN+rVV10 is usually too narrow, so it needn't be nearer the real one than the gap without."], "caution": "Some of these results are doubtful; see the notes after them.", "structure": {"cell": {"a": 15, "b": 4.061, "c": 6.244, "beta": 93.28}, "sites": [["Ga", "2a", 0, 0, 0], ["Ga", "2a", 0.3279, 0, 0.0767], ["Te", "2a", 0.4928, 0, 0.2702], ["Te", "2a", 0.835, 0, 0.8069], ["Br", "2a", 0.1099, 0, 0.757], ["Cl", "2a", 0.2244, 0, 0.304]], "relaxed_in": "r²SCAN+rVV10", "starting_structure": "a calculated one from the Open Quantum Materials Database"}, "values": {"refractive_index_at_long_wavelengths": 2.36, "electronic_permittivity": 5.57, "refractive_index_at_589_nm": 2.55, "refractive_index_at_589_nm_by_polarisation": {"at 41° from c": 2.36, "at 44° from a": 2.49, "along b": 2.79}, "birefringence_at_long_wavelengths": 0.245, "birefringence_at_589_nm": 0.423, "abbe_number": null, "onset_of_direct_absorption_at_1_per_μm_eV": 2.46, "onset_above_band_gap_eV": 0.61, "onset_of_direct_absorption_at_10_per_μm_eV": 3.22, "direct_absorption_at_589_nm_per_μm": 0.039, "efficiency_of_an_ideal_solar_cell_0.5_μm_thick_by_direct_absorption_percent": 9.6}, "ground_state": {"method": "r²SCAN+rVV10", "program": "dft", "energy_above_hull_meV_per_atom": 50, "magnetic_order": "none"}, "notes_on_the_results": {"notes": ["Every transition is moved up by 0.46 eV, which makes the least direct gap 2.04 eV, as in HSE06. The band gap in HSE06 is 1.84 eV, and without phonons nothing is absorbed between the two.", "The transition across r²SCAN+rVV10's least direct gap, at the zone-boundary point k = (0, 0, 0.5), is forbidden or nearly so: its Kane energy 2|p|²/m is under 0.01 eV. The first transition at that point whose mean Kane energy is 1 eV or more lies 0.96 eV higher.", "Direct absorption that is under 1 per μm, but can still matter in a thick piece, begins at the least direct gap of 2.04 eV.", "Some polarisation reaches 1 per μm at 2.34 eV, and at 3.23 eV all of them do, a spread of 0.89 eV. The first polarisation lies along b and the last at 23° from a, 90° apart. In between, the strongest absorption falls back to 1.6 per μm, at 2.74 eV.", "Up to 9 eV, the mean ε₂, smoothed by 0.1 eV, has peaks of 7.5 at 4.5 eV and 11 at 6.7 eV.", "Light of 589 nm lies above the direct gap, so the index there is the real part of a complex one, which we haven't tested and which can change fast with the wavelength. The mean index rises by 0.1733 from 656 to 486 nm, for an Abbe number of 9.0, which doesn't count, since the crystal absorbs at or near those wavelengths.", "Sunlight (AM1.5G) offers 18.5 mA/cm² above the band gap of 1.84 eV, of which a film 500 nm thick on a mirror, with no reflection at its front, absorbs 6.9 by direct transitions. With only the radiative loss of a perfect absorber with that gap, a film's efficiency would be 9.6%.", "Spin–orbit coupling, which is left out, narrows the least direct gap by 0.13 eV, and may move the onsets by as much.", "The remaining notes are on the crystal's structure and ground state.", "The crystal's relaxation moved far from the starting structure."]}, "run_times": {"this_property": ["HSE06 single point with band energies (6 atoms, 100 k-points, bands at 2 k-points): 29 s on 16 vCPUs (Intel Xeon).", "r²SCAN+rVV10 single point with independent-particle optics (6 atoms, 120 k-points, 60-point k-mesh for the optics, 70 bands, k·p interpolation between the k-points): 1.7 min on 4 vCPUs (Intel Xeon).", "r²SCAN+rVV10 single point with independent-particle optics (6 atoms, 120 k-points, 1 k-point for the optics, 13 empty bands): 56 s on 4 vCPUs (Intel Xeon).", "Together these used 18 vCPU-minutes."]}}